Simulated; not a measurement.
{"formula": "Ce(IO3)4", "space_group": "P4_2/n", "property": "electric field gradients and quadrupole couplings", "method": {"name": "r²SCAN+rVV10", "program": "dft", "known_error": "In our tests on 74 crystals, 83 quadrupole couplings of various elements lay typically 10% from the measured ones, and within 25% four times in five, though small ones can be far off."}, "notes": ["The gradients are for atoms at rest. Vzz is the tensor's principal value of largest size. A coupling is the size of eQVzz/h, for the isotope's tabulated quadrupole moment Q (Stone, IAEA, INDC(NDS)-0833, 2021). A site's number counts its element's sites in the structure's order.", "Spin–orbit coupling is left out, which can move the gradients at and beside Ce and I. In our tests it moved some heavy elements' by next to nothing, and Bi's in Bi₂Se₃ by over half.", "The remaining notes are on the crystal's structure and ground state.", "The gap in r²SCAN+rVV10 is typically 20 to 30% too narrow, by our tests.", "With spin–orbit coupling a gap in r²SCAN+rVV10 is usually too narrow, so it needn't be nearer the real one than the gap without."], "caution": "The crystal's structure or ground state is in some doubt; see the notes after the results.", "values": {"sites": {"Ce": {"Vzz_1e21_V_per_m2": -4.15, "asymmetry": 0.0}, "I": {"Vzz_1e21_V_per_m2": -54.6, "asymmetry": 0.27, "Vzz_axis": "at right angles to c", "isotope": "127I", "quadrupole_coupling_size_MHz": 908, "highest_NQR_line_MHz": 269}, "O1": {"Vzz_1e21_V_per_m2": 14.7, "asymmetry": 0.2, "isotope": "17O", "quadrupole_coupling_size_MHz": 9.1, "highest_NQR_line_MHz": 2.71}, "O2": {"Vzz_1e21_V_per_m2": 13.8, "asymmetry": 0.11, "isotope": "17O", "quadrupole_coupling_size_MHz": 8.57, "highest_NQR_line_MHz": 2.57}, "O3": {"Vzz_1e21_V_per_m2": 13.8, "asymmetry": 0.47, "isotope": "17O", "quadrupole_coupling_size_MHz": 8.55, "highest_NQR_line_MHz": 2.47}}}, "structure": {"origin_choice": 2, "cell": {"a": 9.792, "c": 5.312}, "sites": [["Ce", "2a", 0.25, 0.25, 0.25], ["I", "8g", 0.0287, 0.7483, 0.2159], ["O", "8g", 0.055, 0.3357, 0.0486], ["O", "8g", 0.0926, 0.3255, 0.557], ["O", "8g", 0.1262, 0.8357, 0.7529]], "relaxed_in": "r²SCAN+rVV10", "starting_structure": "a measured one from the Crystallography Open Database"}, "ground_state": {"method": "r²SCAN+rVV10", "program": "dft", "energy_above_hull_meV_per_atom": 0, "magnetic_order": "none"}, "notes_on_the_results": {"notes": ["By Löwdin's projections, I's p orbital along the axis of Vzz holds 1.15 electrons, and the two across it 0.84 each on average. These counts move charge from anions to cations, so they compare only between sites with like neighbours, and to about 0.03 electron. In our tests such counts followed large changes of a gradient, but not always those of about 10%.", "The remaining notes are on the crystal's structure and ground state.", "The ground state's band edges weren't searched for again with spin–orbit coupling, so its gap with that may be too wide."]}, "run_times": {"this_property": ["r²SCAN+rVV10 single point with electric field gradients (34 atoms, 72 k-points): 29 s on 16 vCPUs (AMD EPYC).", "r²SCAN+rVV10 single point (34 atoms, 72 k-points): 32 s on 16 vCPUs (AMD EPYC).", "Together these used 16 vCPU-minutes."]}}